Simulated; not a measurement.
{"material": "amorphous SiO₂/largely crystalline HfO₂ with an oxide layer of 50% W and 50% Yb, at 10.9×10¹⁴ cations/cm²", "family": "thinner and thicker dipole layers between amorphous silica and largely crystalline hafnia", "design": {"dopant": "Yb", "codopant": "W", "share": 50, "cations": 12}, "added_cations_1e14_per_cm2": {"W": 5.44, "Yb": 5.44}, "method": "Learned potentials made this structure. NEP89 quenched the two films, and PET-MAD relaxed them, and then, with every mass set to 25 u, melted the middle of the stack at 5000 K, held it at 3200 K for 4.5 ps, cooled it to 1400 K in 9 ps and then to 100 K, and relaxed it. r²SCAN in VASP at 420 eV (PAW, Γ point, dipole correction) then relaxed it for up to 12 steps, towards 0.12 eV/Å. Atoms tagged 0 stayed where the potentials put them, and those tagged 2 moved as one body. A threshold shift is the vacuum step of a blank, which is the same stack with a layer of HfO₂, less this stack's. The learned potential is poor for open 4f shells, so it melted Lu in place of Yb, and only the DFT relaxation tells the two apart. There Yb is trivalent, with its 4f electrons held in the core, so their levels are left out of the gap. Our DFT code has no PAW file of Eu, Gd or Yb with 4f in the core, so VASP calculated these cells. The undoped ones are our DFT code's. The blank's layer has as many cations as this one. What HSE06 adds to the blank is taken from a blank with eight. No cell was tested for whether bonds still join the silica to the hafnia.", "check_against_measurements": "At this dose the method failed its check. With La, Al and Y, mean shifts from the blank were 0.37 V off, where predicting no shift gives 0.29, though the three came out in the measured order. From the stack with no layer, which wasn't the check's zero, they were 0.20 V off. The measured values were interpolated or scaled from other doses, and the other elements and quantities are unchecked at this one. No measured shift was compared for W. No measured shift was compared for Yb.", "limits": "There is no silicon channel, gate metal or fixed charge, and the layer was put at the interface by hand. The potentials have no explicit long-range electrostatics. PET-MAD's energies favour large dipoles more than r²SCAN's do, so it probably exaggerates differences between layers. The slab's free faces can set its gap. The melt's height is fixed by an assumed volume for each oxide, which the added thickness mostly repeats.", "note": "This is one small glass. Its step scatters from glass to glass by 0.6 to 1.2 V, depending on the layer, so only the mean of many is a prediction. A state's shares are of its weight inside VASP's PAW spheres, and another division would give other shares.", "zero_of_the_shifts": "The blank only adds HfO₂ to HfO₂, which should shift nothing, yet its vacuum step lies 0.41 ± 0.05 V from that of the stack with no layer, for an unknown cause. So the zero of these shifts is unsure by about that much, and those from the blank were mostly more negative than the measured ones. This layer's mean shift is negative from the blank and positive from the stack with no layer, so the calculation doesn't show which way it moves a threshold.", "threshold_shift_of_all_cells_V": {"mean": -0.281, "standard_error": 0.092, "cells": 128, "mean_from_the_stack_with_no_layer": 0.129}, "r2SCAN": {"vacuum_step_hafnia_less_silica_eV": -2.216, "slab_gap_eV": 2.678, "highest_filled_state_shares": {"O": 0.96, "Si": 0.01, "Hf": 0.0, "Yb": 0.03, "W": 0.0}, "lowest_empty_state_shares": {"O": 0.23, "Si": 0.0, "Hf": 0.06, "Yb": 0.0, "W": 0.71}, "threshold_shift_V": 2.122, "largest_force_left_eV_per_angstrom": 2.521, "dopants": {"W": {"effective_coordination_number": 4.46, "oxygen_bond_angstrom": 1.833, "share_of_its_oxygens_on_Si": 0.08, "share_of_its_oxygens_on_Hf": 0.42}, "Yb": {"effective_coordination_number": 5.4, "oxygen_bond_angstrom": 2.196, "share_of_its_oxygens_on_Si": 0.44, "share_of_its_oxygens_on_Hf": 0.19}}, "Si_O_Si_bridges": 41, "oxygens_on_one_Si": 14, "O_O_bonds": 0}, "HSE06_on_that_structure": {"slab_gap_eV": 3.855}, "structure_from_the_learned_potentials": {"cell_angstrom": [10.5, 10.5, 32.0], "elements": "O O O O Si O O Si O O O Si O O Si O O Si O O O O O O O O O O Si O Si O Si O O Si O Si O O O O Si O Si O O Si O O Si Si Si O O Si O O O O O Si Si O Si Si O Si Si Si O O O O O O O O O O O Hf Hf O Hf Hf O O O O O O O O O O O O O Hf O Hf O Hf O O O Hf O O O O Hf O O O O O Hf O Hf O Hf Hf Hf Hf Hf Hf Hf Hf O O O Hf Hf O O Hf O O O Hf O Hf Yb O Yb O W Yb O O O O O Yb O O O O W W O O O O O W O W Yb W O O O O Yb O O O O O O", "tags": "101111010100111100110011010010011000100010010101010101110000000101001001112111112221212111222121222222121211122211112212112111112122122222221112111111111111111111111111111111111111111", "positions_angstrom": [[0.807, 1.718, 10.206], [8.316, 8.392, 5.66], [3.797, 1.718, 13.669], [1.133, 0.585, 12.636], [0.908, 1.959, 11.795], [0.242, 5.253, 11.945], [6.318, 6.711, 5.482], [5.142, 3.949, 10.473], [1.421, 1.264, 5.736], [6.504, 0.497, 10.423], [6.534, 1.057, 6.16], [5.37, 5.598, 6.173], [4.788, 6.645, 12.728], [4.147, 5.053, 9.808], [7.077, 9.659, 11.134], [10.127, 2.68, 12.45], [9.181, 1.003, 5.802], [1.27, 0.757, 9.032], [7.59, 9.996, 12.605], [6.531, 4.613, 10.818], [0.269, 9.429, 5.936], [5.67, 9.144, 5.968], [9.536, 7.552, 12.391], [3.224, 7.524, 9.15], [2.613, 5.385, 7.776], [4.624, 3.764, 12.124], [7.86, 4.992, 8.338], [8.038, 2.604, 7.518], [3.406, 3.086, 12.97], [3.978, 0.631, 5.936], [2.709, 4.539, 6.392], [9.3, 3.811, 10.329], [4.776, 8.128, 12.234], [3.137, 3.019, 6.69], [5.168, 0.045, 8.234], [8.206, 8.943, 8.56], [1.593, 9.744, 9.716], [0.126, 0.5, 6.319], [1.202, 4.577, 5.8], [2.591, 0.856, 8.106], [2.205, 2.913, 11.912], [9.595, 8.329, 7.982], [6.825, 8.054, 6.243], [9.112, 9.333, 14.614], [2.78, 1.459, 6.605], [3.908, 0.559, 10.67], [8.992, 4.563, 5.998], [10.337, 6.664, 11.256], [10.44, 6.802, 6.008], [5.125, 2.573, 9.593], [10.389, 5.257, 6.481], [2.314, 8.363, 10.197], [3.793, 6.082, 8.617], [1.122, 7.436, 10.747], [9.286, 6.354, 10.077], [6.914, 9.933, 17.578], [3.939, 5.173, 5.505], [8.042, 10.459, 7.995], [7.034, 8.044, 7.872], [0.086, 0.824, 7.931], [4.993, 6.322, 7.574], [9.786, 8.22, 6.366], [7.77, 4.099, 6.988], [8.228, 9.035, 10.157], [9.235, 4.966, 9.207], [5.116, 0.91, 9.68], [6.305, 4.276, 6.33], [5.329, 0.082, 6.611], [9.539, 4.115, 11.938], [7.97, 1.132, 6.883], [10.423, 5.112, 8.115], [3.284, 8.544, 11.541], [8.46, 2.9, 18.726], [5.848, 0.331, 18.402], [5.754, 7.052, 26.464], [3.736, 9.801, 16.786], [4.208, 1.17, 20.695], [9.701, 3.522, 22.92], [9.652, 0.155, 22.525], [4.842, 8.777, 20.715], [8.517, 1.801, 24.702], [1.797, 8.798, 26.09], [4.383, 0.049, 24.991], [2.223, 9.313, 14.493], [9.63, 3.551, 24.991], [5.365, 5.278, 22.414], [5.795, 5.296, 24.508], [6.279, 2.628, 20.606], [0.49, 3.007, 17.962], [9.648, 0.42, 19.169], [8.196, 7.047, 26.517], [2.944, 0.048, 26.515], [3.268, 5.299, 24.703], [2.184, 9.848, 19.316], [0.503, 7.051, 26.462], [3.881, 5.362, 20.966], [5.754, 3.548, 26.466], [0.546, 8.797, 24.505], [2.945, 3.548, 26.518], [1.796, 5.298, 26.09], [8.196, 0.048, 26.515], [7.049, 8.798, 26.092], [4.874, 7.111, 22.907], [1.797, 1.796, 26.091], [8.633, 6.755, 15.889], [0.545, 5.299, 24.504], [7.613, 8.173, 21.121], [0.538, 8.844, 22.368], [9.25, 5.432, 20.328], [3.267, 1.8, 24.702], [8.519, 8.798, 24.701], [8.516, 5.3, 24.7], [9.126, 5.33, 22.302], [7.229, 7.246, 13.969], [2.22, 8.224, 21.792], [10.116, 8.798, 20.548], [8.195, 3.55, 26.518], [5.795, 1.79, 24.509], [0.004, 6.503, 16.717], [0.544, 1.79, 24.506], [3.193, 9.831, 20.999], [9.894, 7.722, 18.219], [7.047, 1.797, 26.093], [5.942, 8.797, 22.256], [0.457, 9.456, 18.574], [8.509, 10.048, 20.661], [5.206, 2.031, 19.121], [8.274, 7.127, 19.331], [4.382, 3.55, 24.995], [5.512, 1.62, 22.209], [2.945, 7.048, 26.516], [5.795, 8.796, 24.508], [4.554, 10.382, 22.863], [9.633, 0.05, 24.989], [7.048, 5.298, 26.093], [3.267, 8.799, 24.701], [0.504, 3.55, 26.46], [4.382, 7.05, 24.992], [5.755, 0.05, 26.464], [0.503, 0.049, 26.462], [2.744, 3.992, 14.212], [0.448, 1.86, 22.321], [4.73, 3.436, 22.873], [9.633, 7.049, 24.989], [3.273, 0.047, 12.566], [6.959, 0.167, 21.845], [9.501, 1.534, 17.238], [7.735, 9.169, 18.79], [2.995, 8.507, 15.974], [0.476, 0.033, 14.646], [6.421, 8.897, 16.404], [8.404, 4.666, 12.902], [5.928, 8.485, 11.153], [3.483, 3.235, 19.203], [6.21, 4.672, 15.049], [6.377, 5.278, 12.786], [4.891, 9.297, 13.423], [3.125, 2.693, 16.656], [7.752, 0.468, 16.617], [8.461, 3.119, 15.964], [6.724, 3.076, 15.755], [1.884, 3.412, 15.742], [1.638, 0.253, 22.101], [10.323, 2.747, 20.603], [6.358, 1.759, 14.625], [0.306, 10.361, 16.774], [1.64, 7.907, 17.052], [9.88, 3.832, 19.135], [7.219, 5.384, 22.012], [9.034, 7.598, 14.167], [6.692, 10.105, 14.458], [2.662, 4.153, 20.482], [1.386, 5.001, 16.412], [0.207, 7.025, 14.702], [9.562, 5.217, 17.897], [6.906, 6.475, 18.204], [6.412, 6.761, 16.181], [5.906, 2.972, 17.34], [9.838, 7.109, 22.861], [4.209, 7.221, 15.792], [0.648, 2.133, 15.301], [1.295, 4.96, 19.747], [2.085, 3.163, 21.861]]}, "structure_after_r2SCAN": {"cell_angstrom": [10.5, 10.5, 32.0], "elements": "O O O O Si O O Si O O O Si O O Si O O Si O O O O O O O O O O Si O Si O Si O O Si O Si O O O O Si O Si O O Si O O Si Si Si O O Si O O O O O Si Si O Si Si O Si Si Si O O O O O O O O O O O Hf Hf O Hf Hf O O O O O O O O O O O O O Hf O Hf O Hf O O O Hf O O O O Hf O O O O O Hf O Hf O Hf Hf Hf Hf Hf Hf Hf Hf O O O Hf Hf O O Hf O O O Hf O Hf Yb O Yb O W Yb O O O O O Yb O O O O W W O O O O O W O W Yb W O O O O Yb O O O O O O", "tags": "101111010100111100110011010010011000100010010101010101110000000101001001112111112221212111222121222222121211122211112212112111112122122222221112111111111111111111111111111111111111111", "positions_angstrom": [[0.844, 1.721, 10.22], [8.316, 8.392, 5.66], [4.202, 1.656, 13.623], [1.128, 0.481, 12.657], [0.967, 1.872, 11.823], [0.241, 5.289, 11.978], [6.318, 6.711, 5.482], [5.209, 3.978, 10.427], [1.421, 1.264, 5.736], [6.574, 0.584, 10.342], [6.534, 1.057, 6.16], [5.37, 5.598, 6.173], [4.944, 6.66, 12.66], [4.164, 5.055, 9.802], [7.07, 9.73, 11.063], [10.266, 2.71, 12.468], [9.181, 1.003, 5.802], [1.27, 0.757, 9.032], [7.512, 10.078, 12.552], [6.586, 4.679, 10.771], [0.269, 9.429, 5.936], [5.67, 9.144, 5.968], [9.578, 7.64, 12.372], [3.246, 7.519, 9.171], [2.613, 5.385, 7.776], [4.726, 3.775, 12.078], [7.86, 4.992, 8.338], [8.038, 2.604, 7.518], [3.618, 2.992, 12.979], [3.978, 0.631, 5.936], [2.709, 4.539, 6.392], [9.348, 3.809, 10.327], [4.823, 8.156, 12.213], [3.137, 3.019, 6.69], [5.168, 0.045, 8.234], [8.206, 8.943, 8.56], [1.626, 9.751, 9.736], [0.126, 0.5, 6.319], [1.202, 4.577, 5.8], [2.591, 0.856, 8.106], [2.417, 2.592, 11.964], [9.595, 8.329, 7.982], [6.825, 8.054, 6.243], [8.983, 9.804, 14.549], [2.78, 1.459, 6.605], [3.974, 0.545, 10.624], [8.992, 4.563, 5.998], [10.357, 6.687, 11.25], [10.44, 6.802, 6.008], [5.153, 2.608, 9.549], [10.389, 5.257, 6.481], [2.347, 8.371, 10.214], [3.793, 6.082, 8.617], [1.156, 7.438, 10.76], [9.297, 6.356, 10.091], [7.315, 10.234, 17.609], [3.939, 5.173, 5.505], [8.042, 10.459, 7.995], [7.034, 8.044, 7.872], [0.086, 0.824, 7.931], [4.993, 6.322, 7.574], [9.786, 8.22, 6.366], [7.77, 4.099, 6.988], [8.242, 9.046, 10.16], [9.235, 4.966, 9.207], [5.155, 0.948, 9.637], [6.305, 4.276, 6.33], [5.329, 0.082, 6.611], [9.592, 4.09, 11.935], [7.97, 1.132, 6.883], [10.423, 5.112, 8.115], [3.308, 8.552, 11.572], [9.21, 3.296, 18.933], [6.085, 0.484, 18.366], [6.327, 7.195, 26.23], [4.378, 10.125, 16.398], [4.582, 1.33, 20.591], [10.211, 3.616, 22.64], [10.188, 0.289, 22.389], [5.365, 8.939, 20.495], [9.09, 1.944, 24.467], [2.37, 8.941, 25.856], [4.956, 0.192, 24.756], [2.545, 9.482, 14.402], [10.203, 3.694, 24.756], [5.884, 5.403, 22.168], [6.368, 5.438, 24.274], [6.594, 2.83, 20.393], [1.068, 3.39, 17.602], [10.26, 0.738, 19.303], [8.769, 7.19, 26.282], [3.517, 0.192, 26.28], [3.841, 5.442, 24.468], [2.727, 10.003, 19.093], [1.076, 7.194, 26.228], [4.255, 5.254, 20.873], [6.327, 3.691, 26.231], [1.119, 8.94, 24.271], [3.517, 3.691, 26.284], [2.369, 5.441, 25.856], [8.768, 0.191, 26.28], [7.622, 8.94, 25.857], [5.437, 7.241, 22.667], [2.37, 1.939, 25.856], [9.044, 6.925, 15.634], [1.118, 5.442, 24.27], [8.138, 8.413, 21.09], [1.056, 8.974, 22.173], [9.849, 5.761, 20.198], [3.84, 1.943, 24.467], [9.092, 8.941, 24.467], [9.089, 5.443, 24.466], [9.633, 5.466, 22.151], [7.294, 7.574, 14.062], [2.733, 8.368, 21.593], [10.565, 8.906, 20.382], [8.768, 3.693, 26.283], [6.368, 1.934, 24.274], [0.491, 6.944, 16.385], [1.117, 1.933, 24.272], [3.701, 9.954, 20.784], [10.359, 7.985, 18.009], [7.62, 1.94, 25.858], [6.423, 8.982, 22.069], [0.911, 9.672, 18.536], [9.038, 10.324, 20.661], [5.447, 2.219, 18.97], [8.833, 7.496, 19.3], [4.955, 3.693, 24.76], [5.961, 1.792, 21.998], [3.517, 7.191, 26.281], [6.368, 8.939, 24.273], [5.054, 10.517, 22.666], [10.206, 0.192, 24.755], [7.62, 5.441, 25.858], [3.84, 8.942, 24.466], [1.077, 3.694, 26.226], [4.955, 7.194, 24.757], [6.328, 0.193, 26.229], [1.076, 0.192, 26.228], [2.941, 3.952, 14.118], [1.12, 2.08, 22.084], [5.324, 3.596, 22.726], [10.206, 7.192, 24.754], [3.298, 0.098, 12.518], [7.43, 0.401, 21.694], [9.969, 1.824, 17.322], [8.233, 9.517, 18.794], [3.562, 8.754, 15.76], [0.642, -0.106, 14.699], [6.939, 9.151, 16.432], [8.419, 4.542, 12.901], [5.889, 8.6, 11.084], [3.647, 3.294, 19.163], [6.609, 4.866, 15.131], [6.439, 5.224, 12.748], [4.925, 9.284, 13.448], [3.552, 3.004, 16.569], [8.115, 0.943, 16.868], [8.941, 3.408, 16.057], [7.2, 3.275, 15.804], [2.13, 3.544, 15.776], [2.127, 0.381, 21.876], [11.649, 3.244, 20.282], [6.783, 1.98, 14.645], [0.548, 10.546, 16.815], [2.184, 8.228, 16.87], [10.623, 4.36, 18.935], [7.748, 5.496, 21.776], [9.054, 8.061, 14.09], [6.646, 10.288, 14.399], [2.878, 4.209, 20.464], [1.654, 5.367, 15.929], [0.375, 8.147, 14.714], [10.169, 5.55, 17.652], [7.504, 6.766, 18.202], [6.808, 6.97, 16.226], [6.345, 3.225, 17.387], [10.384, 7.235, 22.662], [4.705, 7.355, 15.76], [1.04, 2.139, 15.29], [1.829, 5.468, 19.614], [2.705, 3.37, 22.142]]}, "run_times": ["melt and quench of 2 cells with the learned potential PET-MAD, 64 runs (183 atoms): 2,363 to 5,221 s each on 4 vCPUs (AMD EPYC, Intel Xeon).", "r²SCAN relaxation in VASP, 128 runs (183 atoms): 1,918 to 6,652 s each on 16 vCPUs (AMD EPYC, Intel Xeon).", "HSE06 single point in VASP, 4 runs (183 atoms): 1,917 to 3,871 s each on 16 vCPUs (AMD EPYC)."]}